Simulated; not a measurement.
{"formula": "BaSi4O9", "space_group": "P321", "property": "elastic stiffness", "method": {"name": "r²SCAN, from the stresses under strains of about 1% with the atoms relaxed, at 0 K", "program": "dft", "known_error": "In our tests of r²SCAN on semiconductors and insulators without moments, the bulk modulus was typically 6% from the measured one (167 crystals), and the shear modulus 4%, mostly too high (57)."}, "notes": ["The constants are the independent ones, in Voigt's notation, with x along a and y in the plane of a and b.", "The first three moduli are a polycrystal's, as Hill's means of Reuss's and Voigt's bounds, and they give the sound speeds and the Debye temperature. The hydrostatic bulk modulus is a single crystal's, in the limit of zero pressure. The minimum conductivity is Cahill's estimate of what vibrations alone would carry in the same solid fully disordered, at high temperature, and isn't the crystal's.", "An elastically stable crystal can still have unstable vibrations.", "The remaining notes are on the crystal's structure and ground state.", "The measured crystal that matches it was made under high pressure, and may be only metastable at normal pressure.", "A real form can lie above another if it is made at high pressure or temperature. DFT can also misrank two forms, as r²SCAN puts rutile above anatase, and hcp Co above bcc.", "The gap in r²SCAN is typically 20 to 30% too narrow, by our tests."], "values": {"bulk_modulus_GPa": 121, "shear_modulus_GPa": 74.5, "young_modulus_GPa": 186, "poisson_ratio": 0.25, "elastically_stable": true, "elastic_constants_GPa": {"C11": 218, "C12": 71.7, "C13": 71.5, "C33": 228, "C44": 75.4, "C14": -4.9}, "density_g_per_cm3": 3.98, "hydrostatic_bulk_modulus_GPa": 121, "bulk_modulus_bounds_GPa": [121, 121], "shear_modulus_bounds_GPa": [74.3, 74.6], "universal_anisotropy_index": 0.02, "bulk_over_shear_modulus": 1.63, "young_moduli_along_x_y_z_GPa": [182, 182, 193], "linear_compressibilities_along_x_y_z_per_TPa": [2.81, 2.81, 2.62], "longitudinal_sound_speed_km_per_s": 7.45, "transverse_sound_speed_km_per_s": 4.33, "mean_sound_speed_km_per_s": 4.8, "debye_temperature_K": 629, "minimum_lattice_thermal_conductivity_W_per_m_K": 1.7}, "structure": {"cell": {"a": 11.266, "c": 4.487}, "sites": [["Ba", "3e", 0.3343, 0, 0], ["Si", "1a", 0, 0, 0], ["Si", "2d", "1/3", "2/3", 0.9032], ["Si", "3f", 0.8188, 0, 0.5], ["Si", "6g", 0.1477, 0.6649, 0.4125], ["O", "3f", 0.5289, 0, 0.5], ["O", "6g", 0.0713, 0.1491, 0.7657], ["O", "6g", 0.1114, 0.7863, 0.33], ["O", "6g", 0.186, 0.6018, 0.1308], ["O", "6g", 0.2586, 0.7406, 0.6759]], "relaxed_in": "r²SCAN", "starting_structure": "a measured one from the Crystallography Open Database"}, "ground_state": {"method": "r²SCAN", "program": "dft", "energy_above_hull_meV_per_atom": 30, "magnetic_order": "none"}, "notes_on_the_results": {"notes": ["The remaining notes are on the crystal's structure and ground state.", "The crystal's relaxation began in space group P3 with 42 atoms in the primitive cell, and ended within 0.03 Å of the higher symmetry of space group P321.", "Another structure of this formula, one from the Materials Project in space group P-6c2, lies 21 meV per atom below the crystal."]}, "run_times": {"this_property": ["r²SCAN relaxation in a fixed cell for the elastic constants, 5 runs (42 atoms, 45 k-points): from 33 s (1 step) to 3.5 min (7 steps) on 16 vCPUs, summing to 9.7 min."]}}